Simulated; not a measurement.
{"formula": "SmPtSn", "space_group": "Pnma", "property": "electric field gradients and quadrupole couplings", "method": {"name": "r²SCAN", "program": "our DFT code", "known_error": "These runs use's own PAW data, which differ from the ground state's."}, "notes": ["The gradients are for atoms at rest. Vzz is the tensor's principal value of largest size.", "Spin–orbit coupling is left out, which can move the gradients at and beside Pt and Sn. In our tests it moved some heavy elements' by next to nothing, and Bi's in Bi₂Se₃ by over half.", "We haven't compared a gradient at Pt with measurement, so the known error doesn't cover it.", "In our tests on five metals of lanthanides with 4f in the core, each relaxed in both codes, our DFT code's and VASP's gradients at atoms other than the lanthanide and Pt differed by up to a quarter, and small ones and their asymmetries by more.", "The remaining notes are on the crystal's structure and ground state.", "A real form can lie above another if it is made at high pressure or temperature. DFT can also misrank two forms, as r²SCAN puts rutile above anatase, and hcp Co above bcc.", "Sm is calculated as trivalent, with its 4f electrons held in the core, so their moment and levels are left out. Its PAW file is pslibrary's, regenerated with an added f projector that was set by agreement with VASP.", "The ground state's values with spin–orbit coupling are our DFT code's without it, plus the changes that VASP finds in r²SCAN, since our DFT code can't add it with our PAW files that hold 4f electrons in the core."], "caution": "Some of these results are doubtful; see the notes after them.", "values": {"sites": {"Sm": {"Vzz_1e21_V_per_m2": null}, "Pt": {"Vzz_1e21_V_per_m2": 9.83, "asymmetry": 0.56, "Vzz_axis": "along a (towards a neighbouring Sn)"}, "Sn": {"Vzz_1e21_V_per_m2": 9.9, "asymmetry": 0.08}}}, "structure": {"cell": {"a": 7.356, "b": 4.591, "c": 8.026}, "sites": [["Sm", "4c", 0.012, 0.25, 0.1961], ["Pt", "4c", 0.288, 0.25, 0.9098], ["Sn", "4c", 0.1773, 0.25, 0.5845]], "relaxed_in": "r²SCAN", "starting_structure": "a calculated one from the Materials Project"}, "ground_state": {"method": "r²SCAN", "program": "our DFT code", "energy_above_hull_meV_per_atom": 9, "magnetic_order_without_4f_moments": "none"}, "notes_on_the_results": {"notes": ["In 10²¹ V/m², Vzz comes out as +3.24 (asymmetry 0.14) at Sm. That isn't given as a value, since the 4f electrons are frozen as a round shell, which leaves out their own gradient.", "By Löwdin's projections in our DFT code, Pt's d orbitals hold 9.02 electrons, and dxy + dx²−y² − (dxz + dyz)/2 − dz² is −0.03, with z along the axis of Vzz. These counts move charge from anions to cations, so they compare only between sites with like neighbours, and to about 0.03 electron. A positive imbalance makes Vzz more positive, but uneven p orbitals, which aren't counted, often outweigh it.", "The gradient at Pt is what is left of large parts that cancel.", "At Sn, a coarser mesh of k-points may change the gradient by up to a quarter, or by 0.04 × 10²¹ V/m² where it is small.", "The remaining notes are on the crystal's structure and ground state.", "The crystal lies 9 meV per atom above another structure of this formula, one from the Materials Project in space group P-62m."]}, "run_times": {"this_property": ["Our DFT code, r²SCAN single point with electric field gradients (12 atoms, 672 k-points): 82 s on 4 vCPUs (Intel Xeon).", "Our DFT code, r²SCAN single point with electric field gradients on a coarser k-mesh as a check (12 atoms, 320 k-points): 47 s on 4 vCPUs (Intel Xeon).", "Our DFT code, r²SCAN single point (12 atoms, 320 k-points): 66 s on 4 vCPUs (AMD EPYC).", "Together these used 13 vCPU-minutes."]}}